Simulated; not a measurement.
{"formula": "NbHS2", "space_group": "R3m", "property": "band gap", "method": {"name": "HSE06, without phonons or spin–orbit coupling, but for the values that name the coupling", "program": "dft", "known_error": "In our tests on 150 semiconductors to which it gave 1 to 4 eV, HSE06 missed the measured gap by 0.3 eV on average, and was up to about 1 eV too narrow in ionic ones."}, "notes": ["HSE06's band edges were sought on its k-mesh, at points where the ground state's bands lie at or near their edges, and where its own levels pointed to a narrower gap. So a place that symmetry doesn't fix is usually taken from those bands, and is only rough.", "Coordinates of k are in the reciprocal axes of the conventional cell."], "values": {"band_gap_eV": 2.39, "gap_type": "indirect", "valence_top_at": "near k = (0.06, 0.02, 1.5)", "conduction_bottom_at": "near k = (0.18, 0.18, 0)", "least_direct_gap_eV": 2.75, "least_direct_gap_at": "zone-boundary point k = (0, 0, 1.5)", "band_gap_with_spin_orbit_eV": 2.36}, "structure": {"cell": {"a": 3.329, "c": 18.925}, "sites": [["Nb", "3a", 0, 0, 0], ["H", "3a", 0, 0, 0.3331], ["S", "3a", 0, 0, 0.5803], ["S", "3a", 0, 0, 0.7529]], "relaxed_in": "r²SCAN+rVV10", "starting_structure": "a calculated one from the Alexandria database"}, "ground_state": {"method": "r²SCAN+rVV10", "program": "dft", "energy_above_hull_meV_per_atom": 0, "band_gap_eV": 1.89, "magnetic_order": "none"}, "notes_on_the_results": {"notes": ["The gap with spin–orbit coupling is HSE06's, less the 0.03 eV that the coupling takes from the gap in r²SCAN on this structure."]}, "run_times": {"this_property": ["HSE06 single point with band energies (4 atoms, 196 k-points, bands at 6 k-points): 10 s on 16 vCPUs (Intel Xeon).", "r²SCAN single point, 2 runs (4 atoms): 2 s (196 k-points) and 4 s (722 k-points) on 4 vCPUs (AMD EPYC).", "r²SCAN single point with band energies, 4 runs (4 atoms, 196 k-points): from 3 s (bands at 11 k-points) to 5 s (bands at 52 k-points) on 4 vCPUs (AMD EPYC), summing to 17 s.", "r²SCAN+SOC single point with band energies (4 atoms, 196 k-points, with a search for the band edges over many further k-points): 11 s on 4 vCPUs (AMD EPYC).", "Together these used 4.9 vCPU-minutes.", "Of these, the runs added for a study of the band edges with spin–orbit coupling (methods run: r²SCAN, r²SCAN+SOC) used 2.3 vCPU-minutes.", "A calculation may also rest on runs that weren't added for it."]}}